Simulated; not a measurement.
{"material": "Ti₂N on InGaAs₂(001)", "family": "metallic compounds on III–V and II–VI semiconductors", "design": {"semiconductor": "InGaAs2", "face": "(001)", "contact": "Ti2N"}, "name": "Ti₂N on InGaAs₂(001)", "semiconductor": "InGaAs2", "semiconductor_face": "(001)", "contact": "Ti2N", "contact_structure": "relaxed from COD 1100031", "contact_space_group": "P4_2/mnm", "spin": "none, so any magnetic order is left out", "terminating_element": null, "segregated_element": null, "method": "Periodic cells of alternating semiconductor and contact, each with two interfaces and its own orientation of the contact, which takes the strain. The learned potential PET-MAD chose each cell's endings and arrangement. Our DFT code then relaxed all but the semiconductor's middle in r²SCAN (PAW, 480 eV). A barrier joins r²SCAN's Fermi level to the bulk's HSE06 band edges through the electrostatic potential in that middle, with spin–orbit coupling in the valence edge. It and the interface energy are means of the cell's two interfaces. The interface energy is against the bulk semiconductor and the strained contact, whose strain energy is the learned potential's, at the chemical potentials given, which are in the middle of any range that is left free, and against the pure element for any added atoms. That with no reservoir has each cell at the potentials that favour it least, of those that the two crystals allow with the difference between the two mixed elements held as given. A relaxation has settled once its forces are under 0.12 eV/Å and the next step promises under 0.03 eV, or once they are under 0.35 eV/Å and two steps have gained under 0.03 eV.", "check_against_measurements": {"summary": "This method failed its comparison with measurements on such contacts. Against 47 published barriers of cleanly laid contacts on III–V crystals, nearly all pure metals and two on an antimony-covered face, it was 0.30 eV off (root mean square), and 0.19 eV too low on average. The difference between two contacts on one crystal was 0.22 eV off, which is worse than the 0.17 eV of predicting none, though the difference between two semiconductors under one metal did beat that. These compounds, the ordered alloys and interface energies are unchecked. So these values are this method's, and aren't known to be a real contact's.", "properties": {}}, "notes": ["arsenic's chemical potential is against its layers as r²SCAN relaxed them, which lie much further apart than in grey arsenic", "every interface is clean and at 0 K; the search lets the outer 3 to 4 Å of each crystal mix, which for a reactive metal can take up most or all of the contact, as that may be only 11 Å thick", "the search is short and can miss the lowest arrangement, and the barriers have no image lowering or band bending", "the k-mesh is shifted to leave out the zone's centre, so states at a band's very edge aren't sampled; a negative barrier means that the Fermi level lies in the band, and its size is rough", "VASP supplied the band edges' small steps from the k-mesh to the true extrema, and the spin–orbit shift", "the two mixed elements' chemical potentials differ as the energies of formation of InAs and GaAs do, or as nearly as the contact allows", "InGaAs₂ is an ordered crystal, which stands for the alloy with equal parts"], "caution": "Some of these results are doubtful; see the notes after them.", "electron_barrier_eV": 0.09, "hole_barrier_eV": 0.43, "hse06_band_gap_eV": 0.52, "interface_energy_J_per_m2": 0.27, "interface_energy_with_no_reservoir_J_per_m2": 0.93, "values_are": "means over the cells", "cells_without_a_result": 0, "barrier_standard_error_eV": 0.17, "barrier_standard_error_is": "from the difference between a cell's two interfaces", "chemical_potentials_against_the_elements_eV": {"In": -0.36, "Ga": -0.49, "As": -0.36, "Ti": -1.1, "N": -2.2}, "cells": [{"contact_face": "(210)", "contact_strains_percent": [6.5, -2.8], "area_angstrom2": 69.0, "formula": "As38Ga17In16N26Ti48", "electron_barrier_eV": 0.19, "hole_barrier_eV": 0.33, "interface_energy_J_per_m2": 0.18, "rough_electron_barriers_at_the_semiconductors_upper_and_lower_faces_from_the_field_in_its_middle_eV": [-0.14, 0.52], "k_mesh": [4, 2, 1], "largest_force_eV_per_angstrom": 0.068, "relaxation_settled": true, "thickest_mixed_layer_angstrom": 0.0, "contact_atoms": 74, "contact_atoms_over_3.6_angstrom_from_the_semiconductors": 40, "structure_from_the_learned_potential": {"lattice_angstrom": [[4.154, 4.154, 0.0], [-8.308, 8.308, 0.0], [1.708, -2.752, 38.923]], "species": ["N", "N", "Ti", "Ti", "Ti", "Ti", "N", "N", "N", "N", "Ti", "Ti", "Ti", "Ti", "N", "N", "Ti", "Ti", "Ti", "Ti", "As", "As", "As", "As", "As", "As", "In", "In", "In", "In", "As", "As", "As", "As", "Ga", "Ga", "Ga", "Ga", "As", "As", "As", "As", "In", "In", "In", "In", "As", "As", "As", "As", "Ga", "Ga", "Ga", "Ga", "As", "As", "As", "As", "In", "In", "In", "In", "As", "As", "As", "As", "Ga", "Ga", "Ga", "Ga", "As", "As", "As", "As", "In", "In", "In", "In", "As", "As", "As", "As", "Ga", "Ga", "Ga", "Ga", "As", "As", "As", "As", "Ga", "Ti", "Ti", "Ti", "Ti", "N", "N", "Ti", "Ti", "Ti", "Ti", "N", "N", "N", "N", "Ti", "Ti", "Ti", "Ti", "N", "N", "Ti", "Ti", "Ti", "Ti", "N", "N", "Ti", "Ti", "Ti", "Ti", "N", "N", "Ti", "Ti", "Ti", "Ti", "N", "N", "Ti", "Ti", "Ti", "Ti", "N", "N", "Ti", "Ti", "Ti", "Ti", "N", "N", "Ti", "Ti", "Ti", "Ti"], "cartesian_positions_angstrom": [[3.202, 3.706, -16.303], [1.13, 1.625, -16.293], [-2.539, 9.453, -16.023], [-4.618, 7.374, -16.025], [-0.856, 1.532, -15.708], [1.224, 3.604, -15.704], [-0.244, 5.08, -15.228], [-2.339, 3.01, -15.223], [-4.488, 9.318, -15.102], [-6.561, 7.248, -15.099], [-1.802, 6.632, -14.812], [-3.875, 4.548, -14.819], [-4.375, 11.292, -14.461], [-6.45, 9.21, -14.427], [-3.778, 6.52, -14.271], [-1.687, 8.613, -14.261], [-1.028, 3.778, -13.845], [1.048, 5.872, -13.792], [-3.568, 8.408, -13.57], [-5.662, 6.341, -13.571], [-0.514, 1.202, -13.123], [1.553, 3.269, -13.05], [-1.165, 5.907, -12.391], [-3.148, 3.899, -12.227], [-3.629, 10.52, -12.072], [-5.511, 8.302, -11.913], [-6.142, 10.448, -10.42], [-2.016, 6.912, -10.082], [-2.135, 2.277, -10.402], [-2.108, 9.713, -9.997], [0.007, 2.098, -8.86], [-4.122, 6.235, -8.647], [0.064, 6.217, -8.635], [-4.22, 10.38, -8.562], [0.083, 8.31, -7.266], [-4.224, 8.294, -7.231], [-0.028, 0.029, -7.324], [0.018, 4.128, -7.334], [-2.063, 8.306, -5.942], [-6.294, 8.314, -5.912], [2.071, 4.158, -5.945], [-2.017, 4.148, -5.918], [-2.077, 6.231, -4.323], [-6.231, 6.231, -4.323], [2.077, 2.077, -4.323], [2.077, 6.231, -4.323], [0.0, 6.231, -2.726], [-4.154, 6.231, -2.726], [-4.154, 10.385, -2.726], [0.0, 2.077, -2.726], [0.0, 8.308, -1.363], [-4.154, 8.308, -1.363], [0.0, 0.0, -1.363], [0.0, 4.154, -1.363], [-2.077, 8.308, 0.0], [-6.231, 8.308, 0.0], [2.077, 4.154, 0.0], [-2.077, 4.154, 0.0], [-2.077, 6.231, 1.597], [-6.231, 6.231, 1.597], [2.077, 2.077, 1.597], [2.077, 6.231, 1.597], [0.0, 6.231, 3.195], [-4.154, 6.231, 3.195], [-4.154, 10.385, 3.195], [0.0, 2.077, 3.195], [0.0, 8.308, 4.557], [-4.154, 8.308, 4.557], [0.0, 0.0, 4.557], [0.0, 4.154, 4.557], [-2.088, 8.405, 5.942], [-6.226, 8.25, 5.919], [2.091, 4.096, 5.95], [-2.082, 4.154, 5.916], [-2.182, 6.287, 7.425], [-2.039, 2.059, 7.48], [-6.103, 10.28, 7.523], [-2.121, 10.436, 7.668], [-0.069, 6.262, 8.93], [0.086, 1.918, 9.058], [-4.124, 6.424, 9.209], [-4.182, 10.251, 9.362], [-0.027, 4.109, 10.122], [-4.112, 4.208, 10.223], [3.814, 4.085, 10.531], [-4.005, 8.285, 11.046], [-2.017, 3.829, 11.353], [1.667, 4.486, 11.824], [-1.368, 8.909, 12.13], [-3.616, 11.838, 12.888], [-5.888, 9.608, 12.93], [-0.65, 4.46, 13.308], [1.426, 6.533, 13.355], [-5.274, 6.952, 13.608], [-3.312, 9.126, 13.627], [-0.462, 6.307, 14.003], [-2.56, 4.266, 14.156], [2.232, 3.61, 14.265], [0.168, 1.547, 14.402], [-0.383, 8.29, 14.571], [-2.414, 6.185, 14.678], [0.264, 3.522, 14.899], [2.342, 5.604, 14.91], [-3.944, 7.716, 14.966], [-1.914, 9.845, 15.018], [-3.37, 11.319, 15.532], [-5.427, 9.229, 15.57], [0.388, 5.47, 15.811], [-1.676, 3.4, 15.823], [-5.352, 11.225, 16.141], [-7.434, 9.149, 16.159], [-2.683, 8.542, 16.37], [-4.756, 6.466, 16.378], [3.031, 4.896, 16.808], [0.978, 2.832, 16.811], [1.499, 6.443, 17.297], [-0.561, 4.354, 17.306], [0.004, 7.935, 17.582], [-2.064, 5.853, 17.58], [-4.615, 10.487, 17.997], [-6.702, 8.406, 17.996], [-1.948, 7.812, 18.238], [-4.024, 5.734, 18.241], [0.718, 5.156, 18.653], [-1.362, 3.073, 18.655], [-1.826, 9.765, 18.918], [-3.904, 7.691, 18.915], [-3.338, 11.282, 19.377], [-5.417, 9.204, 19.373], [3.45, 4.492, 19.811], [1.374, 2.414, 19.81], [-1.167, 7.033, 20.072], [-3.247, 4.954, 20.072], [1.492, 4.372, 20.484], [-0.585, 2.296, 20.483], [-4.14, 10.003, 20.758], [-6.214, 7.929, 20.76], [1.618, 6.321, 21.156], [-0.461, 4.247, 21.143], [0.116, 7.824, 21.422], [-1.957, 5.746, 21.421], [-1.416, 9.362, 21.952], [-3.495, 7.28, 21.951], [2.245, 3.617, 22.328], [0.168, 1.542, 22.321]]}, "structure_relaxed_in_r2scan": {"lattice_angstrom": [[4.154, 4.154, 0.0], [-8.308, 8.308, 0.0], [1.634, -2.639, 38.988]], "species": ["N", "N", "Ti", "Ti", "Ti", "Ti", "N", "N", "N", "N", "Ti", "Ti", "Ti", "Ti", "N", "N", "Ti", "Ti", "Ti", "Ti", "As", "As", "As", "As", "As", "As", "In", "In", "In", "In", "As", "As", "As", "As", "Ga", "Ga", "Ga", "Ga", "As", "As", "As", "As", "In", "In", "In", "In", "As", "As", "As", "As", "Ga", "Ga", "Ga", "Ga", "As", "As", "As", "As", "In", "In", "In", "In", "As", "As", "As", "As", "Ga", "Ga", "Ga", "Ga", "As", "As", "As", "As", "In", "In", "In", "In", "As", "As", "As", "As", "Ga", "Ga", "Ga", "Ga", "As", "As", "As", "As", "Ga", "Ti", "Ti", "Ti", "Ti", "N", "N", "Ti", "Ti", "Ti", "Ti", "N", "N", "N", "N", "Ti", "Ti", "Ti", "Ti", "N", "N", "Ti", "Ti", "Ti", "Ti", "N", "N", "Ti", "Ti", "Ti", "Ti", "N", "N", "Ti", "Ti", "Ti", "Ti", "N", "N", "Ti", "Ti", "Ti", "Ti", "N", "N", "Ti", "Ti", "Ti", "Ti", "N", "N", "Ti", "Ti", "Ti", "Ti"], "cartesian_positions_angstrom": [[3.2, 3.699, -16.41], [1.126, 1.62, -16.397], [-2.517, 9.424, -16.074], [-4.592, 7.341, -16.076], [-0.905, 1.571, -15.877], [1.172, 3.648, -15.872], [-0.264, 5.088, -15.258], [-2.356, 3.019, -15.255], [-4.49, 9.314, -15.17], [-6.565, 7.238, -15.153], [-1.834, 6.661, -14.836], [-3.889, 4.553, -14.777], [-4.409, 11.317, -14.576], [-6.483, 9.231, -14.554], [-3.797, 6.53, -14.265], [-1.703, 8.618, -14.247], [-0.973, 3.718, -13.897], [1.071, 5.843, -13.834], [-3.609, 8.432, -13.606], [-5.688, 6.379, -13.582], [-0.504, 1.148, -13.328], [1.566, 3.231, -13.316], [-1.257, 5.745, -12.387], [-3.045, 3.702, -12.128], [-3.736, 10.577, -12.084], [-5.562, 8.499, -11.923], [-6.13, 11.065, -10.234], [-2.016, 6.894, -10.067], [-2.13, 1.582, -10.326], [-2.132, 9.694, -9.998], [0.009, 2.098, -8.783], [-4.139, 6.239, -8.654], [0.048, 6.228, -8.599], [-4.192, 10.387, -8.518], [0.072, 8.313, -7.27], [-4.206, 8.295, -7.228], [0.036, 0.051, -7.296], [-0.024, 4.126, -7.316], [-2.062, 8.306, -5.925], [-6.254, 8.312, -5.878], [2.078, 4.159, -5.939], [-2.047, 4.153, -5.891], [-2.077, 6.231, -4.323], [-6.231, 6.231, -4.323], [2.077, 2.077, -4.323], [2.077, 6.231, -4.323], [0.0, 6.231, -2.726], [-4.154, 6.231, -2.726], [-4.154, 10.385, -2.726], [0.0, 2.077, -2.726], [0.0, 8.308, -1.363], [-4.154, 8.308, -1.363], [0.0, 0.0, -1.363], [0.0, 4.154, -1.363], [-2.077, 8.308, 0.0], [-6.231, 8.308, 0.0], [2.077, 4.154, 0.0], [-2.077, 4.154, 0.0], [-2.077, 6.231, 1.597], [-6.231, 6.231, 1.597], [2.077, 2.077, 1.597], [2.077, 6.231, 1.597], [0.0, 6.231, 3.195], [-4.154, 6.231, 3.195], [-4.154, 10.385, 3.195], [0.0, 2.077, 3.195], [0.0, 8.308, 4.557], [-4.154, 8.308, 4.557], [0.0, 0.0, 4.557], [0.0, 4.154, 4.557], [-2.082, 8.388, 5.938], [-6.226, 8.23, 5.916], [2.089, 4.068, 5.943], [-2.077, 4.127, 5.912], [-2.159, 6.26, 7.414], [-2.009, 2.024, 7.476], [-6.082, 10.252, 7.527], [-2.107, 10.416, 7.669], [-0.041, 6.198, 8.917], [0.102, 1.816, 9.063], [-4.1, 6.363, 9.2], [-4.162, 10.178, 9.361], [-0.048, 4.019, 10.086], [-4.118, 4.13, 10.226], [3.776, 3.999, 10.576], [-3.938, 8.174, 11.063], [-2.015, 3.93, 11.345], [1.631, 4.489, 11.807], [-1.35, 8.942, 12.122], [-3.61, 11.893, 12.891], [-5.924, 9.566, 12.962], [-0.64, 4.465, 13.307], [1.46, 6.519, 13.341], [-5.244, 6.982, 13.597], [-3.29, 9.136, 13.607], [-0.432, 6.331, 13.997], [-2.546, 4.288, 14.122], [2.215, 3.652, 14.306], [0.156, 1.594, 14.426], [-0.339, 8.303, 14.553], [-2.378, 6.206, 14.619], [0.268, 3.555, 14.916], [2.338, 5.634, 14.914], [-3.896, 7.71, 14.937], [-1.88, 9.846, 14.978], [-3.315, 11.306, 15.549], [-5.359, 9.21, 15.594], [0.371, 5.509, 15.818], [-1.696, 3.454, 15.833], [-5.339, 11.242, 16.112], [-7.439, 9.192, 16.128], [-2.652, 8.554, 16.332], [-4.73, 6.47, 16.336], [3.039, 4.917, 16.793], [0.997, 2.859, 16.802], [1.496, 6.481, 17.287], [-0.566, 4.387, 17.298], [0.01, 7.963, 17.613], [-2.06, 5.881, 17.616], [-4.634, 10.533, 17.977], [-6.724, 8.464, 17.97], [-1.969, 7.863, 18.225], [-4.043, 5.789, 18.225], [0.733, 5.168, 18.625], [-1.346, 3.087, 18.628], [-1.861, 9.833, 18.839], [-3.943, 7.764, 18.819], [-3.376, 11.352, 19.349], [-5.454, 9.27, 19.346], [3.422, 4.547, 19.883], [1.344, 2.474, 19.881], [-1.256, 7.159, 20.114], [-3.339, 5.075, 20.114], [1.445, 4.449, 20.491], [-0.635, 2.374, 20.489], [-4.166, 10.061, 20.718], [-6.242, 7.985, 20.721], [1.55, 6.421, 21.122], [-0.531, 4.352, 21.106], [0.063, 7.91, 21.45], [-2.019, 5.84, 21.439], [-1.488, 9.462, 21.951], [-3.568, 7.383, 21.954], [2.119, 3.768, 22.371], [0.042, 1.696, 22.363]]}}, {"contact_face": "(210)", "contact_strains_percent": [4.7, -1.1], "area_angstrom2": 103.5, "formula": "As54Ga26In25N39Ti72", "electron_barrier_eV": -0.02, "hole_barrier_eV": 0.54, "interface_energy_J_per_m2": 0.37, "rough_electron_barriers_at_the_semiconductors_upper_and_lower_faces_from_the_field_in_its_middle_eV": [-0.12, 0.09], "k_mesh": [4, 2, 1], "largest_force_eV_per_angstrom": 0.08, "relaxation_settled": true, "thickest_mixed_layer_angstrom": 0.0, "contact_atoms": 111, "contact_atoms_over_3.6_angstrom_from_the_semiconductors": 58, "structure_from_the_learned_potential": {"lattice_angstrom": [[4.154, 8.308, 0.0], [-8.308, 8.308, 0.0], [-3.476, -2.143, 38.447]], "species": ["N", "N", "N", "Ti", "Ti", "Ti", "Ti", "Ti", "Ti", "N", "N", "N", "N", "N", "N", "Ti", "Ti", "Ti", "Ti", "Ti", "Ti", "N", "N", "N", "Ti", "Ti", "Ti", "Ti", "Ti", "Ti", "As", "As", "Ga", "As", "As", "As", "As", "In", "In", "In", "In", "In", "In", "As", "As", "As", "As", "As", "In", "Ga", "Ga", "Ga", "Ga", "Ga", "Ga", "As", "As", "As", "As", "As", "As", "As", "In", "In", "In", "In", "In", "In", "As", "As", "As", "As", "As", "As", "Ga", "Ga", "Ga", "Ga", "Ga", "Ga", "As", "As", "As", "As", "As", "As", "In", "In", "In", "In", "In", "In", "As", "As", "As", "As", "As", "As", "Ga", "Ga", "Ga", "Ga", "Ga", "Ga", "As", "As", "As", "As", "As", "As", "In", "In", "In", "In", "In", "In", "As", "As", "As", "As", "As", "As", "Ga", "Ga", "Ga", "Ga", "As", "As", "Ga", "Ga", "As", "As", "Ga", "As", "As", "Ti", "Ti", "Ti", "Ti", "Ti", "Ti", "N", "N", "N", "Ti", "Ti", "Ti", "Ti", "Ti", "Ti", "N", "N", "N", "N", "N", "N", "Ti", "Ti", "Ti", "Ti", "Ti", "Ti", "N", "N", "N", "Ti", "Ti", "Ti", "Ti", "Ti", "Ti", "N", "N", "N", "Ti", "Ti", "Ti", "Ti", "Ti", "Ti", "N", "N", "N", "Ti", "Ti", "Ti", "Ti", "Ti", "Ti", "N", "N", "N", "Ti", "Ti", "Ti", "Ti", "Ti", "Ti", "N", "N", "N", "Ti", "Ti", "Ti", "Ti", "Ti", "Ti", "N", "N", "N", "Ti", "Ti", "Ti", "Ti", "Ti", "Ti"], "cartesian_positions_angstrom": [[0.951, 5.369, -16.108], [2.316, 8.133, -16.08], [-0.445, 2.59, -16.08], [-0.733, 9.843, -15.749], [-2.101, 7.085, -15.746], [-3.485, 4.298, -15.748], [1.396, 3.327, -15.568], [-0.016, 0.561, -15.549], [2.776, 6.126, -15.496], [-6.617, 7.888, -15.011], [-3.83, 13.415, -14.959], [-5.206, 10.649, -14.988], [-0.344, 7.835, -14.797], [-1.686, 5.07, -14.808], [1.084, 10.62, -14.797], [-3.45, 9.612, -14.627], [-2.067, 12.395, -14.51], [-4.85, 6.88, -14.564], [0.148, 5.826, -14.339], [1.446, 8.628, -14.255], [-1.195, 3.056, -14.162], [-4.438, 4.863, -14.0], [-3.065, 7.637, -14.007], [-1.686, 10.359, -13.987], [-6.343, 9.52, -13.601], [-3.408, 14.993, -13.565], [-4.808, 12.19, -13.569], [-2.811, 5.676, -13.28], [-1.419, 8.495, -13.166], [0.014, 11.21, -13.228], [1.004, 3.759, -13.01], [3.655, 9.02, -12.952], [2.3, 6.463, -12.774], [-2.83, 12.607, -11.979], [-5.56, 7.472, -12.133], [0.59, 8.946, -11.749], [-2.235, 3.857, -11.715], [-1.946, 6.55, -10.614], [-4.126, 9.736, -11.73], [-6.242, 11.378, -10.177], [-2.106, 1.981, -9.913], [2.107, 5.931, -10.217], [-2.121, 14.382, -10.043], [-3.999, 6.195, -8.768], [-4.033, 10.365, -8.819], [-0.06, 6.26, -8.748], [0.129, 2.02, -8.669], [-4.209, 14.571, -8.559], [-1.681, 10.409, -10.48], [0.023, 12.572, -7.212], [-4.147, 8.287, -7.412], [-4.143, 12.428, -7.308], [0.049, 0.006, -7.204], [-0.044, 4.166, -7.346], [-0.046, 8.256, -7.256], [-0.063, 10.436, -8.442], [-2.086, 12.472, -5.914], [-6.162, 8.308, -5.927], [2.057, 4.145, -5.966], [2.066, 8.312, -5.923], [-2.053, 4.156, -5.904], [-2.124, 8.298, -5.928], [-2.077, 10.385, -4.323], [-2.077, 14.54, -4.323], [-6.231, 10.385, -4.323], [2.077, 6.231, -4.323], [2.077, 10.385, -4.323], [-2.077, 6.231, -4.323], [0.0, 10.385, -2.726], [-4.154, 6.231, -2.726], [-4.154, 10.385, -2.726], [-4.154, 14.54, -2.726], [0.0, 2.077, -2.726], [0.0, 6.231, -2.726], [0.0, 12.462, -1.363], [-4.154, 8.308, -1.363], [-4.154, 12.462, -1.363], [0.0, 0.0, -1.363], [0.0, 4.154, -1.363], [0.0, 8.308, -1.363], [-2.077, 12.462, 0.0], [-6.231, 8.308, 0.0], [2.077, 4.154, 0.0], [2.077, 8.308, 0.0], [-2.077, 4.154, 0.0], [-2.077, 8.308, 0.0], [-2.077, 10.385, 1.597], [-2.077, 14.54, 1.597], [-6.231, 10.385, 1.597], [2.077, 6.231, 1.597], [2.077, 10.385, 1.597], [-2.077, 6.231, 1.597], [0.0, 10.385, 3.195], [-4.154, 6.231, 3.195], [-4.154, 10.385, 3.195], [-4.154, 14.54, 3.195], [0.0, 2.077, 3.195], [0.0, 6.231, 3.195], [0.0, 12.462, 4.557], [-4.154, 8.308, 4.557], [-4.154, 12.462, 4.557], [0.0, 0.0, 4.557], [0.0, 4.154, 4.557], [0.0, 8.308, 4.557], [-2.05, 12.396, 5.977], [-6.217, 8.2, 5.96], [2.093, 4.176, 5.879], [2.051, 8.371, 5.933], [-2.127, 4.168, 5.913], [-2.058, 8.266, 5.958], [-5.978, 10.365, 7.376], [1.991, 6.264, 7.445], [1.844, 10.455, 7.541], [-2.136, 6.184, 7.573], [-1.994, 10.302, 7.609], [-6.206, 6.115, 7.644], [0.022, 2.437, 8.695], [-4.294, 14.724, 9.119], [-4.065, 10.697, 9.097], [0.0, 6.025, 9.136], [-4.139, 6.258, 9.326], [-0.004, 10.073, 9.429], [-8.067, 8.677, 9.682], [-4.14, 8.554, 10.154], [0.632, 4.02, 10.409], [-0.056, 7.904, 10.622], [-6.429, 8.774, 11.366], [-5.401, 11.998, 11.472], [-4.646, 14.441, 11.531], [-3.588, 5.286, 11.584], [-0.517, 11.279, 11.651], [-2.24, 8.14, 11.807], [1.211, 6.678, 12.539], [-0.308, 3.832, 12.676], [2.447, 9.176, 12.724], [-4.956, 9.967, 13.052], [-3.565, 12.636, 13.111], [-6.331, 7.089, 13.125], [-0.122, 8.979, 13.295], [-1.507, 6.149, 13.353], [-2.767, 3.312, 13.376], [-1.847, 13.476, 13.767], [-3.245, 10.73, 13.768], [-4.655, 7.942, 13.811], [0.421, 1.491, 14.022], [1.89, 4.232, 14.064], [3.288, 6.996, 14.092], [-1.456, 11.49, 14.328], [-2.863, 8.727, 14.306], [-4.236, 5.958, 14.37], [-6.026, 10.537, 14.608], [-7.392, 7.783, 14.631], [-4.608, 13.292, 14.658], [-1.088, 7.715, 14.737], [-2.485, 4.942, 14.756], [0.295, 10.49, 14.763], [0.62, 6.738, 15.294], [-0.772, 3.978, 15.322], [1.988, 9.484, 15.335], [-5.599, 8.528, 15.548], [-4.2, 11.279, 15.557], [-2.811, 14.03, 15.571], [-0.334, 1.933, 15.872], [1.053, 4.713, 15.884], [2.44, 7.466, 15.9], [-3.477, 3.737, 16.141], [-2.087, 6.512, 16.136], [-0.717, 9.266, 16.122], [-5.438, 13.757, 16.518], [-8.203, 8.224, 16.511], [-6.824, 10.991, 16.494], [-3.655, 12.749, 17.049], [-6.428, 7.215, 17.038], [-5.047, 9.987, 17.034], [-1.923, 11.736, 17.391], [-4.692, 6.204, 17.388], [-3.313, 8.973, 17.396], [1.643, 7.93, 17.753], [-1.12, 2.395, 17.744], [0.259, 5.165, 17.748], [-1.516, 9.738, 17.994], [-0.133, 12.51, 18.0], [-2.903, 6.971, 17.999], [-3.286, 14.317, 18.385], [-6.06, 8.782, 18.379], [-4.673, 11.544, 18.381], [-1.102, 7.733, 18.609], [0.288, 10.498, 18.601], [-2.482, 4.962, 18.609], [0.638, 6.728, 19.12], [2.029, 9.501, 19.118], [-0.738, 3.959, 19.118], [2.385, 5.726, 19.628], [3.77, 8.497, 19.632], [1.006, 2.955, 19.622], [-2.338, 10.204, 19.861], [-0.958, 12.976, 19.86], [-3.726, 7.445, 19.861], [-5.499, 12.022, 20.235], [-4.114, 14.79, 20.236], [-6.884, 9.252, 20.236], [1.016, 8.297, 20.483], [-1.744, 2.761, 20.484], [-0.364, 5.522, 20.488], [-5.087, 10.017, 20.839], [-3.704, 12.783, 20.843], [-6.473, 7.249, 20.854], [-3.359, 9.002, 21.211], [-1.972, 11.769, 21.206], [-4.737, 6.232, 21.199], [-1.586, 8.016, 21.759], [-0.206, 10.767, 21.742], [-2.968, 5.247, 21.738], [-6.323, 12.477, 22.091], [-4.931, 15.26, 22.086], [-7.686, 9.73, 22.092]]}, "structure_relaxed_in_r2scan": {"lattice_angstrom": [[4.154, 8.308, 0.0], [-8.308, 8.308, 0.0], [-3.394, -2.212, 38.539]], "species": ["N", "N", "N", "Ti", "Ti", "Ti", "Ti", "Ti", "Ti", "N", "N", "N", "N", "N", "N", "Ti", "Ti", "Ti", "Ti", "Ti", "Ti", "N", "N", "N", "Ti", "Ti", "Ti", "Ti", "Ti", "Ti", "As", "As", "Ga", "As", "As", "As", "As", "In", "In", "In", "In", "In", "In", "As", "As", "As", "As", "As", "In", "Ga", "Ga", "Ga", "Ga", "Ga", "Ga", "As", "As", "As", "As", "As", "As", "As", "In", "In", "In", "In", "In", "In", "As", "As", "As", "As", "As", "As", "Ga", "Ga", "Ga", "Ga", "Ga", "Ga", "As", "As", "As", "As", "As", "As", "In", "In", "In", "In", "In", "In", "As", "As", "As", "As", "As", "As", "Ga", "Ga", "Ga", "Ga", "Ga", "Ga", "As", "As", "As", "As", "As", "As", "In", "In", "In", "In", "In", "In", "As", "As", "As", "As", "As", "As", "Ga", "Ga", "Ga", "Ga", "As", "As", "Ga", "Ga", "As", "As", "Ga", "As", "As", "Ti", "Ti", "Ti", "Ti", "Ti", "Ti", "N", "N", "N", "Ti", "Ti", "Ti", "Ti", "Ti", "Ti", "N", "N", "N", "N", "N", "N", "Ti", "Ti", "Ti", "Ti", "Ti", "Ti", "N", "N", "N", "Ti", "Ti", "Ti", "Ti", "Ti", "Ti", "N", "N", "N", "Ti", "Ti", "Ti", "Ti", "Ti", "Ti", "N", "N", "N", "Ti", "Ti", "Ti", "Ti", "Ti", "Ti", "N", "N", "N", "Ti", "Ti", "Ti", "Ti", "Ti", "Ti", "N", "N", "N", "Ti", "Ti", "Ti", "Ti", "Ti", "Ti", "N", "N", "N", "Ti", "Ti", "Ti", "Ti", "Ti", "Ti"], "cartesian_positions_angstrom": [[0.9, 5.415, -16.12], [2.285, 8.165, -16.11], [-0.476, 2.624, -16.104], [-0.795, 9.899, -15.776], [-2.182, 7.158, -15.795], [-3.56, 4.377, -15.774], [1.385, 3.34, -15.643], [-0.023, 0.556, -15.612], [2.776, 6.127, -15.562], [-6.616, 7.895, -15.014], [-3.842, 13.399, -14.958], [-5.226, 10.654, -15.025], [-0.376, 7.881, -14.834], [-1.744, 5.089, -14.836], [1.045, 10.65, -14.816], [-3.456, 9.61, -14.632], [-2.081, 12.38, -14.496], [-4.866, 6.895, -14.552], [0.055, 5.907, -14.388], [1.419, 8.648, -14.294], [-1.246, 3.088, -14.243], [-4.456, 4.874, -13.99], [-3.091, 7.656, -13.994], [-1.711, 10.363, -13.981], [-6.327, 9.494, -13.616], [-3.463, 15.0, -13.581], [-4.774, 12.12, -13.573], [-2.824, 5.715, -13.284], [-1.425, 8.51, -13.163], [-0.009, 11.243, -13.231], [1.025, 3.883, -13.128], [3.64, 9.067, -13.022], [2.24, 6.442, -12.79], [-2.776, 12.553, -11.958], [-5.627, 7.438, -12.12], [0.607, 8.926, -11.782], [-2.241, 3.85, -11.751], [-1.889, 6.544, -10.644], [-4.114, 9.676, -11.806], [-6.13, 11.263, -10.209], [-2.071, 1.974, -9.953], [2.119, 5.826, -10.231], [-2.097, 14.33, -10.016], [-3.967, 6.2, -8.756], [-3.993, 10.391, -8.718], [-0.036, 6.251, -8.738], [0.169, 2.003, -8.685], [-4.202, 14.558, -8.55], [-1.73, 10.314, -10.44], [0.034, 12.566, -7.226], [-4.15, 8.288, -7.387], [-4.134, 12.438, -7.262], [0.048, 0.003, -7.216], [-0.036, 4.149, -7.358], [-0.03, 8.251, -7.257], [-0.024, 10.428, -8.46], [-2.061, 12.476, -5.9], [-6.172, 8.306, -5.917], [2.051, 4.148, -5.948], [2.075, 8.311, -5.921], [-2.046, 4.15, -5.905], [-2.112, 8.298, -5.922], [-2.077, 10.385, -4.323], [-2.077, 14.54, -4.323], [-6.231, 10.385, -4.323], [2.077, 6.231, -4.323], [2.077, 10.385, -4.323], [-2.077, 6.231, -4.323], [0.0, 10.385, -2.726], [-4.154, 6.231, -2.726], [-4.154, 10.385, -2.726], [-4.154, 14.54, -2.726], [0.0, 2.077, -2.726], [0.0, 6.231, -2.726], [0.0, 12.462, -1.363], [-4.154, 8.308, -1.363], [-4.154, 12.462, -1.363], [0.0, 0.0, -1.363], [0.0, 4.154, -1.363], [0.0, 8.308, -1.363], [-2.077, 12.462, 0.0], [-6.231, 8.308, 0.0], [2.077, 4.154, 0.0], [2.077, 8.308, 0.0], [-2.077, 4.154, 0.0], [-2.077, 8.308, 0.0], [-2.077, 10.385, 1.597], [-2.077, 14.54, 1.597], [-6.231, 10.385, 1.597], [2.077, 6.231, 1.597], [2.077, 10.385, 1.597], [-2.077, 6.231, 1.597], [0.0, 10.385, 3.195], [-4.154, 6.231, 3.195], [-4.154, 10.385, 3.195], [-4.154, 14.54, 3.195], [0.0, 2.077, 3.195], [0.0, 6.231, 3.195], [0.0, 12.462, 4.557], [-4.154, 8.308, 4.557], [-4.154, 12.462, 4.557], [0.0, 0.0, 4.557], [0.0, 4.154, 4.557], [0.0, 8.308, 4.557], [-2.052, 12.391, 5.958], [-6.219, 8.215, 5.95], [2.091, 4.179, 5.88], [2.061, 8.334, 5.904], [-2.119, 4.168, 5.892], [-2.062, 8.251, 5.932], [-5.958, 10.376, 7.394], [1.974, 6.26, 7.47], [1.831, 10.424, 7.478], [-2.142, 6.177, 7.57], [-1.984, 10.279, 7.584], [-6.184, 6.118, 7.625], [0.008, 2.48, 8.655], [-4.283, 14.74, 9.104], [-4.031, 10.75, 9.093], [-0.02, 6.062, 9.158], [-4.141, 6.288, 9.318], [0.016, 10.164, 9.355], [-8.053, 8.706, 9.61], [-4.118, 8.595, 10.148], [0.576, 4.036, 10.431], [-0.062, 8.018, 10.578], [-6.432, 8.785, 11.325], [-5.487, 12.031, 11.525], [-4.626, 14.476, 11.524], [-3.658, 5.36, 11.619], [-0.558, 11.394, 11.699], [-2.233, 8.123, 11.785], [1.231, 6.795, 12.494], [-0.369, 3.844, 12.71], [2.411, 9.191, 12.814], [-5.013, 10.004, 13.06], [-3.603, 12.67, 13.11], [-6.37, 7.129, 13.134], [-0.179, 9.014, 13.319], [-1.518, 6.171, 13.4], [-2.856, 3.372, 13.421], [-1.904, 13.509, 13.743], [-3.278, 10.75, 13.736], [-4.681, 7.983, 13.773], [0.394, 1.548, 14.078], [1.823, 4.31, 14.074], [3.27, 7.041, 14.147], [-1.492, 11.537, 14.303], [-2.918, 8.767, 14.304], [-4.283, 5.982, 14.334], [-6.047, 10.593, 14.621], [-7.409, 7.83, 14.63], [-4.642, 13.32, 14.65], [-1.119, 7.76, 14.738], [-2.536, 4.99, 14.792], [0.243, 10.526, 14.787], [0.57, 6.768, 15.372], [-0.836, 4.03, 15.415], [1.946, 9.532, 15.414], [-5.583, 8.493, 15.577], [-4.194, 11.261, 15.569], [-2.799, 14.011, 15.599], [-0.353, 1.96, 15.908], [1.025, 4.735, 15.918], [2.421, 7.488, 15.924], [-3.556, 3.787, 16.157], [-2.161, 6.59, 16.137], [-0.784, 9.313, 16.13], [-5.462, 13.767, 16.508], [-8.228, 8.237, 16.512], [-6.848, 11.019, 16.484], [-3.688, 12.761, 17.053], [-6.467, 7.23, 17.049], [-5.084, 10.001, 17.045], [-1.959, 11.754, 17.472], [-4.73, 6.233, 17.474], [-3.342, 8.997, 17.461], [1.68, 7.914, 17.802], [-1.075, 2.374, 17.798], [0.3, 5.14, 17.803], [-1.519, 9.738, 18.034], [-0.136, 12.513, 18.037], [-2.905, 6.972, 18.031], [-3.342, 14.344, 18.395], [-6.11, 8.811, 18.389], [-4.726, 11.574, 18.392], [-1.073, 7.72, 18.583], [0.315, 10.481, 18.582], [-2.449, 4.945, 18.575], [0.656, 6.718, 19.164], [2.045, 9.49, 19.165], [-0.722, 3.947, 19.172], [2.387, 5.712, 19.732], [3.774, 8.488, 19.731], [1.011, 2.947, 19.743], [-2.262, 10.162, 19.941], [-0.883, 12.936, 19.931], [-3.644, 7.402, 19.935], [-5.468, 11.999, 20.291], [-4.087, 14.767, 20.284], [-6.854, 9.23, 20.285], [1.006, 8.3, 20.529], [-1.757, 2.762, 20.534], [-0.369, 5.526, 20.527], [-5.026, 9.974, 20.851], [-3.649, 12.743, 20.857], [-6.417, 7.21, 20.849], [-3.299, 8.965, 21.278], [-1.913, 11.738, 21.268], [-4.68, 6.201, 21.263], [-1.528, 7.978, 21.856], [-0.152, 10.738, 21.832], [-2.913, 5.216, 21.821], [-6.222, 12.396, 22.185], [-4.833, 15.192, 22.163], [-7.591, 9.658, 22.167]]}}], "notes_on_the_results": {"notes": ["in cell 1 the two interfaces together are rich in the semiconductor's anions, as the search could choose among a face's endings and add atoms; a real contact with fewer to draw on could have another barrier", "at electron barriers under 0.17 eV the Fermi level is inside r²SCAN's own conduction band, whose electrons may hold the barrier up", "at hole barriers under 0.05 eV the Fermi level is inside r²SCAN's own valence band, whose holes may hold the barrier up", "the search could add or remove atoms at the chemical potentials given, as if from a reservoir, and the interface energy includes what that gained; had the two crystals been their only source, with pure elements left over or the alloy's proportions shifted, the same cells would give 0.93 J/m², or less if those elements reacted in turn", "along (001) this ordered alloy is a stack of pure planes, and the search tried only three of each face's four endings, so which parent compound's layer meets the contact, and a surplus of up to a plane, may come from that limit or from only a slight preference", "the calculated gap is 0.2 to 0.4 eV narrower than the measured one"]}, "run_times": ["structure search with the learned potential PET-MAD, 7 runs (145 to 231 atoms): 660 to 1,543 s each on 16 vCPUs (AMD EPYC, Intel Xeon).", "r²SCAN relaxation in our DFT code (145 atoms): 233 s on 16 vCPUs (AMD EPYC).", "r²SCAN single point in our DFT code (145 atoms): 411 s on 16 vCPUs (AMD EPYC).", "r²SCAN relaxation in our DFT code (216 atoms): 399 s on 60 vCPUs (Intel Xeon).", "r²SCAN single point in our DFT code (216 atoms): 221 s on 60 vCPUs (Intel Xeon)."]}